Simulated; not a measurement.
{"formula": "RbTlPdBr4", "space_group": "Pmmm", "property": "effective masses", "method": {"name": "r²SCAN+rVV10 without spin–orbit coupling or phonons, as the bare bands' conductivity masses, averaged over each edge's carriers at 300 K", "program": "The DFT code and BoltzTraP2 26.3.1"}, "notes": ["A carrier's mass is the harmonic mean over directions.", "The distance to the next band is the least at one k-point, among the states within 0.1 eV of the edge.", "Spin–orbit coupling on its heavy atoms can change the masses markedly.", "Coordinates of k are in the reciprocal axes of the conventional cell.", "The remaining notes are on the crystal's structure and ground state.", "In our tests on compounds of Rh, Ir, Pd, Pt or Au with oxygen or a halogen, the gap in r²SCAN+rVV10 was typically 30 to 50% narrower than HSE06's, which may itself be too wide."], "caution": "Some of these results are doubtful; see the notes after them.", "values": {"electron_mass_mₑ": 0.83, "electron_masses_by_direction_mₑ": {"along b": 0.56, "along c": 0.6, "along a": 5.5}, "electron_density_of_states_mass_mₑ": 1.2, "effective_density_of_conduction_states_at_300_K_per_cm3": 3.2e+19, "conduction_bottom_at": "zone-boundary point k = (0, 0.5, 0.5)", "distance_to_the_next_conduction_band_eV": 3.31, "hole_mass_mₑ": 2.2, "hole_masses_by_direction_mₑ": {"along a": 1.6, "along b": 2.3, "along c": 3.2}, "hole_density_of_states_mass_mₑ": 3.9, "effective_density_of_valence_states_at_300_K_per_cm3": 2e+20, "valence_top_at": "near k = (0.2, 0.5, 0.5)", "distance_to_the_next_valence_band_eV": 0.06}, "structure": {"cell": {"a": 4.358, "b": 7.386, "c": 7.533}, "sites": [["Rb", "1a", 0, 0, 0], ["Tl", "1g", 0, 0.5, 0.5], ["Pd", "1d", 0.5, 0, 0.5], ["Br", "4v", 0.5, 0.236, 0.2704]], "relaxed_in": "r²SCAN+rVV10", "starting_structure": "a calculated one from the Open Quantum Materials Database"}, "ground_state": {"method": "r²SCAN+rVV10", "program": "dft", "energy_above_hull_meV_per_atom": 15, "magnetic_order": "none"}, "notes_on_the_results": {"notes": ["The gap of these bands, 1.25 eV, is well under HSE06's with spin–orbit coupling, 2.12, so their edges may be other states than the real ones, or have other shapes."], "on_the_method": {"known_error": "These bands' gap is far from HSE06's, which our tests don't cover, and a light band's mass can then be off by a factor of two or more."}}, "run_times": {"this_property": ["r²SCAN+rVV10 single point with band energies, 2 runs (7 atoms, 54 k-points): 11 s (bands at 1 k-point) and 13 s (bands at 52 k-points) on 4 vCPUs (Intel Xeon).", "r²SCAN+rVV10 single point with band energies, 4 runs (7 atoms, 54 k-points): from 8 s to 19 s (both of those: bands at 320 k-points) on 16 vCPUs, summing to 46 s.", "BoltzTraP2, band interpolation and Boltzmann transport (7 atoms, 4 bands, 544 irreducible k-points): 3 s on 4 vCPUs (AMD EPYC).", "Together these used 14 vCPU-minutes."]}}